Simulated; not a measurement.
{"reaction": "[Au(H₂O)₂]⁺ + C₂O₄²⁻ ⇌ [Au(C₂O₄)(H₂O)]⁻ + H₂O", "what": "Binding of C₂O₄²⁻, to give Au(I) with 1 × oxalate, at a net charge of −1", "ligand": {"name": "oxalate", "as_a_neutral_molecule": "C₂H₂O₄", "SMILES_without_its_movable_protons,_and_with_its_donors_numbered": "[O-:1]C(=[O:2])C([O-:3])=[O:4]"}, "about": "An equilibrium in water at 25 °C and infinite dilution, of the sort that decides what wet etches, cleans and polishes dissolve and keep in solution. A complex here has one central atom, and is given in its lowest form found, with whatever number of bound waters that has. Ions and ligands are crossed to fill series, so many of these species would really precipitate, polymerise or react further, or form too slowly to be seen, and none of that is considered.", "series": ["Binding of C₂O₄²⁻, to give M(I) with 1 × oxalate, at a net charge of −1", "Binding of L, with a charge of −2, to give Au(I) with 1 × L, at a net charge of −1", "Binding of C₂O₄²⁻, to give Au(I) with n × oxalate, at a net charge of +1 − 2n"], "method": {"solvent": "There are two models of the water, both inside a continuum. The fuller one gives each solute 12 explicit outer waters, beyond any that are bound to its centre. The other has no outer waters. The continuum has no hydrogen bonds, and hydrates small or highly charged ions too weakly, so without outer waters a reaction that neutralises charge is often too favourable by many powers of ten.", "structures": "The learned potential OrbMol-v2, with a cheap continuum and corrections from DFT, searched the number of bound waters, the donors, the protons' places, the shape and the conformation. The lowest forms were then relaxed in B3LYP-D4 by PySCF, in C-PCM water with SMD's radii, with def2-SVP on H to F, def2-TZVP on heavier atoms (less the main groups' f functions), and diffuse functions on N, chalcogens and halogens. They were ranked by their free energy in ωB97M-V, the main method, less 8 kJ/mol for each bound water, which is our estimate of its gain from outer waters. The lowest was given outer waters, as were any close second and any likely form with one or two more bound waters, which may last only among outer ones. The lowest of those was then taken, by that method and the potential's vibrations, or by DFT's own where those were in doubt. It's used in every method. The model with no outer waters uses the form from which that cluster was begun, which needn't be its own lowest. Except under its clusters, a species is described below as it is with no outer waters.", "outer_waters": "The learned potential searched about 250 arrangements of the outer waters on that form, and B3LYP-D4 relaxed the whole of the likeliest cluster in which the solute keeps its protons and ligands. Its vibrations are from one-sided differences of DFT's forces, less the potential's estimate of their anharmonic error. A solute X has the chemical potential of X(H₂O)₁₂, less that of (H₂O)₁₂ at a twelfth of the liquid's concentration. One minimum so stands for the liquid's many arrangements. Bound waters may come off as it relaxes, which leaves more than 12 outer ones, and those further ones are subtracted at water's own chemical potential. The solute's conformation isn't searched again among the waters, so it may keep an inner hydrogen bond that they would really open. A free ligand, or an ion with only water's ligands, usually has the mean of two or three independent searches. Any CCSD(T) value with outer waters is ωB97M-V's, plus what CCSD(T) changes in the reaction without them, in which each proton is for this counted as H₃O⁺ less H₂O. There is none if a species has another form among the waters.", "free_energies": "All methods share the terms for nuclear motion: a rigid rotor with B3LYP-D4's unscaled harmonic vibrations, from differences of its forces, with Grimme's free-rotor entropy for modes under about 100 cm⁻¹. Small imaginary wavenumbers, which waters' nearly free turns often give, count as real. The terms include the spin's multiplicity and the symmetry number, which for a complex and its clusters is that of its donors on the nearest ideal polyhedron, halved if it's chiral and its ligand isn't. A linear complex has the whole molecule's, if that is larger. Other forms, conformers and orbital degeneracy aren't counted. Solutes are at 1 mol/L, and water is the pure liquid.", "energies": "Final energies are single points by PySCF, in the def2-TZVPD basis with density fitting, in SMD's continuum of water at 25 °C, with SMD18's radii for Br and I and at least 2 Å for each metal. Elements past Kr have def2's scalar-relativistic core potentials, and there is no other relativity, no spin–orbit coupling and no counterpoise correction. The second continuum is C-PCM, with 1.2 times the van der Waals radii (1.32 Å for H, and at least 2.4 Å for metals) and no surface tensions. The values in a vacuum are on the same structures. There most ions with two or more negative charges don't bind their last electrons, which only the basis holds in. CCSD(T) is a composite estimate of its basis limit in a vacuum, with ωB97M-V's solvation energy added: Hartree–Fock in quadruple zeta, MP2's correlation extrapolated from triple and quadruple zeta (both by PySCF), and Psi4's DLPNO-CCSD(T) less its local MP2 in triple zeta, with its normal cut-offs, but for a tight one on pairs and looser ones on triples. The bases are jun-cc-pV(n+d)Z for H, B to F and Al to Cl, cc-pwCVnZ for the d block, and aug-cc-pwCVnZ less its highest diffuse shell for the heavier p block, with core potentials from Cu on. The d block's outer cores and the heavier p block's d shells are correlated, and other cores are frozen. On 14 small reactions of ours, the local approximation was 0.014 eV (0.6% of their mean size) from canonical CCSD(T) on average, and at most 0.04 eV (3%), and bound every complex a little too weakly.", "water": "With outer waters, a water molecule's chemical potential is the step from (H₂O)₁₂ to (H₂O)₁₃, by the means of about 16 searches of each. Without them, it's that of one molecule in the continuum, at 55.34 mol/L.", "properties": "Charges, spins and Wiberg's bond orders are of ωB97M-V's orbitals in SMD, in intrinsic atomic orbitals that are built on the free atoms' Hartree–Fock orbitals. The frontier levels are that calculation's too, where the lowest empty one is often a diffuse state, and the dipole is about the centre of mass.", "tests": "Of 464 species that were searched again with twice the starts, 13 came out over 14 kJ/mol lower with outer waters, which is 2.5 powers of ten in a constant, and 13 as much higher. The largest fall was 25 kJ/mol. Of 925 searches of outer waters on ions that had several, 1 ended over 25 kJ/mol above their middle one, or the lower of two. Such a stray is left out, but wouldn't be noticed in a complex with a ligand, which nearly always has only one. In 189 reactions with no outer waters, ωB97M-V/def2-QZVPPD was 2.9 kJ/mol from the main method on average (4.2% of their free energies' mean size). In 189 reactions with no outer waters, ωB97M-V by Psi4 was 0.9 kJ/mol from the main method on average (1.3% of their free energies' mean size).", "runs": "The runs below include those on rival forms, whose warnings needn't apply to the forms that are used."}, "results": [{"model": "with 12 outer waters", "equation": "[Au(H₂O)₂]⁺ + C₂O₄²⁻ ⇌ [Au(C₂O₄)(H₂O)]⁻ + H₂O", "known_error": "Against 553 binding constants that were measured, or follow from measured constants, ωB97M-V's values with 12 outer waters were 2.5 powers of ten off on average (50% of their mean size), with a mean error of +1.8. The other methods' average misses were: PBE0-D3(BJ) 3.3, r²SCAN-D4 2.9, CCSD(T) 2.5 (on 131). Between like-charged cases that differ only in the ion or the ligand, the 2741 changes were off by 67% of their measured mean size, and 92% of the 1754 of a power of ten or more had the right sign. Within one oxidation state, the 2708 changes were off by 67% of their measured mean size, and 92% of the 1736 of a power of ten or more had the right sign. The check of ωB97M-V, whose marks were 2 powers of ten, 50% and 85%, was missed. For the 172 with a ligand that we class, like this one, as binding by two donors, the mean error was +2.3, with a standard deviation of 1.8. For the 7 with this case's charges, the mean error was +0.3, with a standard deviation of 2.8. For the 9 with this ligand, the mean error was +1.9, with a standard deviation of 1.5. Too few have this ion to give an error for those.", "scatter": "Independent searches of one solute's outer waters scatter by about 6 kJ/mol, which here is a standard deviation of about 1.3 in the value.", "log₁₀ K of binding": {"ωB97M-V": 4.0, "PBE0-D3(BJ)": 4.2, "r²SCAN-D4": 4.2, "CCSD(T)": 6.3}, "agreement": "The 4 methods agree in sign, and span 2.3, or 57% of ωB97M-V's value. They share the structures and the model of the water, whose errors aren't in that spread."}, {"model": "with no outer waters", "equation": "[Au(H₂O)₂]⁺ + C₂O₄²⁻ ⇌ [Au(C₂O₄)(H₂O)]⁻ + H₂O", "known_error": "Against 553 binding constants that were measured, or follow from measured constants, ωB97M-V's values with no outer waters were 9.3 powers of ten off on average (185% of their mean size), with a mean error of +9.3. The other methods' average misses were: PBE0-D3(BJ) 10.0, r²SCAN-D4 10.1, LC-ωPBE-D3(BJ) 10.4, CCSD(T) 9.1 (on 188). Between like-charged cases that differ only in the ion or the ligand, the 2741 changes were off by 121% of their measured mean size, and 93% of the 1754 of a power of ten or more had the right sign. Within one oxidation state, the 2708 changes were off by 120% of their measured mean size, and 93% of the 1736 of a power of ten or more had the right sign. The check of ωB97M-V, whose marks were 2 powers of ten, 50% and 85%, was missed. For the 172 with a ligand that we class, like this one, as binding by two donors, the mean error was +9.8, with a standard deviation of 4.6. For the 7 with this case's charges, the mean error was +9.1, with a standard deviation of 3.3. For the 9 with this ligand, the mean error was +8.8, with a standard deviation of 1.9. Too few have this ion to give an error for those.", "log₁₀ K of binding": {"ωB97M-V": 9.8, "PBE0-D3(BJ)": 10.8, "r²SCAN-D4": 12.1, "LC-ωPBE-D3(BJ)": 9.7, "CCSD(T)": 12.1}, "agreement": "The 5 methods agree in sign, and span 2.4, or 24% of ωB97M-V's value. They share the structures and the model of the water, whose errors aren't in that spread.", "in_another_continuum": {"ωB97M-V in C-PCM": 15.3}}], "free_energy's_parts_kJ_per_mol": {"ωB97M-V energy in a vacuum": -852.9, "ωB97M-V SMD solvation": 789.1, "B3LYP-D4 nuclear motion, with spin and symmetry": 7.9, "total with no outer waters": -55.9, "ωB97M-V change to the model with outer waters": 33.3, "total with 12 outer waters": -22.6}, "species": [{"species": "[Au(H₂O)₂]⁺", "spin": "singlet", "coordination_number": 2, "shape": "linear", "bonds_to_the_centre": [{"donor": "H₂O", "B3LYP-D4_lengths_Å": [2.071, 2.071], "ωB97M-V_bond_orders": [0.32, 0.32]}], "ωB97M-V_charges_e": {"Au": 0.61, "H₂O, on average": 0.2}, "most_positive_proton": {"on": "O", "ωB97M-V_charge_e": 0.456, "B3LYP-D4_bond_length_Å": 0.975}, "ωB97M-V_levels_eV": {"highest filled": -10.307, "lowest empty": 0.31}, "ωB97M-V_dipole_D": 3.7, "ωB97M-V_SMD_solvation_energy_kJ_per_mol": -307.2, "CCSD_T1_diagnostic": 0.0131, "B3LYP-D4_zero_point_energy_kJ_per_mol": 132.3, "B3LYP-D4_symmetric_stretch_of_the_bonds_to_the_centre_cm⁻¹": 413, "symmetry_number": 2, "searched": {"relaxations by the learned potential": 264, "constitutions ranked by DFT": 5, "forms that DFT began to relax": 6}, "its_clusters_with_outer_waters": [{"hydrogen_bonds_given_to_the_outer_waters": 4, "hydrogen_bonds_taken_from_them": 1, "ωB97M-V_charge_on_them_e": 0.39, "B3LYP-D4_bonds_to_the_centre_Å": {"H₂O": [2.047, 2.049]}, "ωB97M-V_chemical_potential_less_that_with_no_outer_waters_kJ_per_mol": -19.6}, {"hydrogen_bonds_given_to_the_outer_waters": 4, "hydrogen_bonds_taken_from_them": 0, "ωB97M-V_charge_on_them_e": 0.42, "B3LYP-D4_bonds_to_the_centre_Å": {"H₂O": [2.046, 2.055]}, "ωB97M-V_chemical_potential_less_that_with_no_outer_waters_kJ_per_mol": -24.2}, {"hydrogen_bonds_given_to_the_outer_waters": 4, "hydrogen_bonds_taken_from_them": 0, "ωB97M-V_charge_on_them_e": 0.4, "B3LYP-D4_bonds_to_the_centre_Å": {"H₂O": [2.044, 2.048]}, "ωB97M-V_chemical_potential_less_that_with_no_outer_waters_kJ_per_mol": -22.8}]}, {"species": "C₂O₄²⁻", "spin": "singlet", "ωB97M-V_most_negative_donor's_charge_e": -0.78, "ωB97M-V_levels_eV": {"highest filled": -8.676, "lowest empty": 1.176}, "ωB97M-V_dipole_D": 0.0, "ωB97M-V_SMD_solvation_energy_kJ_per_mol": -932.7, "CCSD_T1_diagnostic": 0.0196, "B3LYP-D4_zero_point_energy_kJ_per_mol": 61.3, "symmetry_number": 4, "searched": {"relaxations by the learned potential": 176, "constitutions ranked by DFT": 1, "forms that DFT began to relax": 2}, "its_clusters_with_outer_waters": [{"hydrogen_bonds_given_to_the_outer_waters": 0, "hydrogen_bonds_taken_from_them": 8, "ωB97M-V_charge_on_them_e": -0.58, "ωB97M-V_chemical_potential_less_that_with_no_outer_waters_kJ_per_mol": -24.8}, {"hydrogen_bonds_given_to_the_outer_waters": 0, "hydrogen_bonds_taken_from_them": 8, "ωB97M-V_charge_on_them_e": -0.53, "ωB97M-V_chemical_potential_less_that_with_no_outer_waters_kJ_per_mol": -19.6}, {"hydrogen_bonds_given_to_the_outer_waters": 0, "hydrogen_bonds_taken_from_them": 8, "ωB97M-V_charge_on_them_e": -0.59, "ωB97M-V_chemical_potential_less_that_with_no_outer_waters_kJ_per_mol": -25.5}]}, {"species": "[Au(C₂O₄)(H₂O)]⁻", "spin": "singlet", "coordination_number": 2, "shape": "linear", "opposite_each_other": ["H₂O and carboxyl O of C₂O₄"], "bonds_to_the_centre": [{"donor": "carboxyl O of C₂O₄", "B3LYP-D4_lengths_Å": [2.03], "ωB97M-V_bond_orders": [0.4]}, {"donor": "H₂O", "B3LYP-D4_lengths_Å": [2.091], "ωB97M-V_bond_orders": [0.28]}], "ωB97M-V_charges_e": {"Au": 0.54, "C₂O₄": -1.72, "H₂O": 0.18}, "most_positive_proton": {"on": "O", "ωB97M-V_charge_e": 0.453, "B3LYP-D4_bond_length_Å": 0.974}, "ωB97M-V_levels_eV": {"highest filled": -9.276, "lowest empty": 0.653}, "ωB97M-V_dipole_D": 30.15, "ωB97M-V_SMD_solvation_energy_kJ_per_mol": -420.0, "CCSD_T1_diagnostic": 0.0192, "B3LYP-D4_zero_point_energy_kJ_per_mol": 131.5, "symmetry_number": 1, "searched": {"relaxations by the learned potential": 220, "constitutions ranked by DFT": 15, "forms that DFT began to relax": 9}, "other_forms": [{"form": "[Au(C₂HO₄)(OH)]⁻", "spin": "singlet", "shape": "linear", "donors": {"carboxyl O of C₂HO₄": 1, "OH": 1}, "the_ligands'_movable_protons_are_on": {"carboxyl O": 1}, "free_energy_above_it_with_no_outer_waters_kJ_per_mol": {"ωB97M-V": 5.4, "PBE0-D3(BJ)": 1.3, "r²SCAN-D4": -3.0, "LC-ωPBE-D3(BJ)": 4.8}}], "B3LYP-D4_harmonic_wavenumbers_cm⁻¹": "22 28 58 77 157 160 166 291 361 418 542 579 745 757 814 834 913 1300 1453 1589 1599 1643 3711 3778", "B3LYP-D4_atoms_Å": "Au 0.000 0.000 0.000; O 0.648 -0.838 -2.964; C 0.100 -1.745 -2.331; O -0.278 -1.689 -1.092; C -0.200 -3.102 -3.002; O 0.714 -3.960 -2.948; O -1.322 -3.208 -3.554; O 0.259 1.713 1.171; H 0.825 1.553 1.947; H -0.583 2.054 1.524", "forms_compared_with_outer_waters": {"about": "Each is from its own search, and as DFT left it. Their free energies are by ωB97M-V and the learned potential's vibrations, and are unsure by about 10 kJ/mol. ", "forms": [{"form": "[Au(C₂O₄)(H₂O)]⁻", "spin": "singlet", "shape": "linear", "donors": {"carboxyl O of C₂O₄": 1, "H₂O": 1}, "free_energy_kJ_per_mol": 0}, {"form": "[Au(C₂HO₄)(OH)]⁻", "spin": "singlet", "shape": "linear", "donors": {"carboxyl O of C₂HO₄": 1, "OH": 1}, "the_ligands'_movable_protons_are_on": {"carboxyl O": 1}, "free_energy_kJ_per_mol": 11}]}, "its_clusters_with_outer_waters": [{"hydrogen_bonds_given_to_the_outer_waters": 2, "hydrogen_bonds_taken_from_them": 5, "ωB97M-V_charge_on_them_e": -0.1, "B3LYP-D4_bonds_to_the_centre_Å": {"carboxyl O of C₂O₄": [2.039], "H₂O": [2.057]}, "ωB97M-V_chemical_potential_less_that_with_no_outer_waters_kJ_per_mol": -21.3}], "the_first_cluster's_B3LYP-D4_atoms_Å": "Au 0.000 0.000 0.000; O 0.647 -1.272 -2.839; C 0.120 -2.072 -2.058; O -0.240 -1.840 -0.845; C -0.146 -3.516 -2.524; O 0.610 -4.408 -2.063; O -1.076 -3.680 -3.353; O 0.173 1.832 0.918; H 1.148 2.079 1.041; H -0.245 1.815 1.827; O 3.847 0.166 0.264; H 3.437 -0.622 0.695; H 3.600 0.078 -0.691; O 2.678 -2.096 1.358; H 2.730 -2.718 0.583; H 1.736 -1.879 1.439; O 3.478 -3.758 -5.066; H 2.871 -4.500 -4.802; H 4.163 -4.173 -5.612; O 3.191 -0.152 -2.382; H 2.250 -0.412 -2.466; H 3.680 -0.982 -2.586; O -1.832 -1.814 -5.211; H -2.798 -1.740 -5.179; H -1.597 -2.426 -4.471; O -0.681 -5.425 -5.498; H -0.905 -4.896 -4.699; H -0.729 -4.766 -6.228; O 2.942 -3.781 -0.747; H 3.492 -3.371 -1.452; H 2.086 -3.992 -1.189; O 1.786 -5.722 -4.259; H 1.437 -5.366 -3.412; H 0.991 -5.692 -4.843; O 4.406 -2.597 -2.808; H 5.371 -2.679 -2.773; H 4.125 -3.036 -3.656; O -0.897 -3.310 -7.329; H -1.283 -2.720 -6.634; H -1.603 -3.420 -7.984; O -1.006 1.766 3.302; H -0.760 2.516 3.868; H -0.742 0.980 3.808; O 2.701 2.416 1.124; H 2.988 2.567 2.038; H 3.160 1.573 0.836"}], "run_times": ["a search by a learned potential (OrbMol-v2, with a cheap continuum), with single points by B3LYP-D4 in C-PCM water in PySCF, 3 runs (3 to 7 atoms): 18 to 52 s each on 8 vCPUs (AMD EPYC).", "relaxation of the likeliest forms by B3LYP-D4 in C-PCM water, in PySCF, 4 runs (3 to 10 atoms): 17 to 96 s each on 4 vCPUs (AMD EPYC).", "a search by a learned potential (OrbMol-v2, with a cheap continuum), with single points and forces by B3LYP-D4 in C-PCM water in PySCF (10 atoms): 76 s on 8 vCPUs (AMD EPYC).", "vibrations by B3LYP-D4 in C-PCM water, in PySCF, 5 runs (3 to 10 atoms): 5 to 255 s each on 4 vCPUs (AMD EPYC).", "def2-TZVPD single points in PySCF, in four functionals in SMD water, and in ωB97M-V also in C-PCM and a vacuum, 7 runs (3 to 10 atoms): 11 to 302 s each on 4 vCPUs (AMD EPYC, Intel Xeon).", "a search for forms with more bound waters by a learned potential (OrbMol-v2, with a cheap continuum), with single points by B3LYP-D4 in C-PCM water in PySCF, 2 runs (10 to 13 atoms): 23 to 40 s each on 8 vCPUs (AMD EPYC, Intel Xeon).", "a search of outer waters by a learned potential (OrbMol-v2, with a cheap continuum), 8 runs (42 to 46 atoms): 415 to 816 s each on 32 vCPUs (AMD EPYC, Intel Xeon).", "relaxation with outer waters by B3LYP-D4 in C-PCM water, in PySCF, 8 runs (42 to 46 atoms): 338 to 2,362 s each on 16 vCPUs (AMD EPYC, Intel Xeon).", "vibrations with outer waters by B3LYP-D4 in C-PCM water, in PySCF, 8 runs (42 to 46 atoms): 1,168 to 1,704 s each on 32 vCPUs (AMD EPYC, Intel Xeon).", "def2-TZVPD single points in PySCF, in three functionals in SMD water, 3 runs (43 atoms): 1,108 to 1,358 s each on 8 vCPUs (AMD EPYC, Intel Xeon).", "def2-TZVPD single points in PySCF, in three functionals in SMD water, 5 runs (42 to 46 atoms): 539 to 1,152 s each on 16 vCPUs (AMD EPYC).", "a search by a learned potential (OrbMol-v2, with a cheap continuum), with single points and forces by B3LYP-D4 in C-PCM water in PySCF (13 atoms): 172 s on 16 vCPUs (AMD EPYC).", "relaxation of the likeliest forms by B3LYP-D4 in C-PCM water, in PySCF (13 atoms): 366 s on 8 vCPUs (Intel Xeon)."]}